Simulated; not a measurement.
{"material": "amorphous Si₂₄Ge₂₂S₄₈Te₆", "nominal_atomic_percent": {"Ge": 22.0, "S": 48.0, "Si": 24.0, "Te": 6.0}, "how_its_cells_were_made": "A learned potential (a NEP) cooled 6 melts of about 100 atoms (starting temperature 1200 K) at 0.7 K/ps, under 0.3 GPa, and another, PET-MAD, annealed them. VASP, in r²SCAN+rVV10 without spin, then relaxed each glass's atoms and volume at 0 K. The melts were cooled under a load, which was chosen to bring six trial glasses near their measured densities. So fast a quench leaves more disorder than a real glass has, and the composition may really crystallise or unmix.", "cell": "Number 5 of 6. One cell's values scatter about the glass's.", "atoms_in_the_cell": {"Ge": 22, "S": 48, "Si": 24, "Te": 6}, "structure": {"method": "A learned potential's quench, last relaxed in r²SCAN+rVV10 by our DFT code.", "cubic_cell_side_angstrom": 14.017, "positions_angstrom": {"Ge": [[5.14, 12.46, 2.06], [12.76, 0.84, 13.94], [0.95, 13.86, 0.4], [12.89, 5.35, 5.1], [1.0, 11.84, 6.82], [3.19, 12.24, 5.73], [3.21, 0.7, 13.38], [1.33, 10.3, 2.21], [1.41, 6.29, 2.9], [11.18, 0.42, 1.8], [1.0, 11.71, 11.27], [0.16, 7.49, 4.59], [0.48, 10.55, 8.92], [13.23, 9.46, 3.32], [5.38, 11.16, 6.23], [11.98, 11.15, 8.54], [2.24, 13.9, 11.11], [11.34, 11.09, 12.22], [1.34, 11.44, 13.93], [13.39, 8.29, 8.13], [11.32, 1.17, 4.24], [3.23, 11.52, 3.37]], "S": [[0.49, 1.25, 10.6], [9.66, 9.43, 3.47], [8.05, 9.52, 7.89], [8.92, 6.38, 6.7], [0.29, 3.55, 4.94], [10.87, 4.75, 4.26], [10.13, 12.49, 8.25], [7.44, 13.81, 0.24], [2.96, 3.6, 11.42], [9.01, 10.86, 0.59], [6.57, 4.47, 8.44], [7.99, 1.91, 2.64], [12.15, 5.31, 7.25], [4.68, 0.8, 2.24], [7.16, 7.94, 1.35], [6.53, 7.96, 10.63], [7.81, 5.65, 12.64], [0.32, 4.75, 9.86], [3.32, 6.56, 9.64], [1.06, 6.51, 12.56], [7.01, 3.86, 5.0], [11.99, 9.8, 6.56], [9.58, 2.63, 13.16], [9.76, 4.56, 10.08], [0.33, 13.97, 7.29], [11.49, 1.74, 10.51], [7.99, 1.81, 10.0], [13.18, 3.05, 13.7], [5.47, 6.57, 5.92], [3.31, 9.17, 11.87], [13.63, 5.61, 1.72], [7.45, 11.36, 10.47], [10.72, 9.81, 10.05], [4.93, 5.33, 2.47], [3.44, 13.7, 9.19], [9.48, 2.91, 6.99], [3.45, 3.86, 4.92], [11.8, 12.1, 2.13], [3.47, 0.47, 5.9], [12.81, 12.57, 11.0], [2.22, 3.22, 1.45], [2.27, 2.8, 7.98], [6.03, 2.97, 13.86], [10.28, 7.58, 0.42], [4.52, 6.36, 12.92], [8.66, 12.77, 3.54], [8.6, 4.73, 1.63], [9.97, 12.99, 12.26]], "Si": [[9.77, 11.32, 2.53], [9.65, 2.66, 11.03], [13.37, 2.29, 3.46], [6.51, 9.73, 9.37], [7.95, 3.88, 13.81], [10.3, 4.79, 6.32], [7.08, 5.32, 6.55], [9.02, 8.92, 1.48], [12.62, 13.03, 4.09], [6.42, 1.39, 1.25], [13.37, 10.98, 5.25], [2.32, 0.69, 7.66], [5.24, 4.93, 4.55], [4.51, 7.55, 11.12], [0.05, 3.52, 1.55], [2.01, 5.45, 10.95], [8.8, 0.13, 1.85], [1.52, 2.97, 9.96], [8.43, 3.51, 8.77], [2.99, 4.52, 2.96], [11.68, 0.16, 11.92], [8.45, 6.48, 0.47], [2.78, 7.57, 13.19], [9.06, 10.91, 9.15]], "Te": [[4.73, 9.51, 4.21], [1.56, 7.79, 6.71], [3.95, 12.07, 13.61], [0.88, 0.1, 3.13], [4.28, 9.96, 8.4], [2.87, 8.18, 1.64]]}}, "density": {"method": "The volume that VASP's r²SCAN+rVV10 gave after the learned potential's quench.", "known_error": "It was about 4% under the measured density in 32 chalcogenide glasses and films.", "g_per_cm3": 2.76}, "thermal_conductivity": {"method": "Calculated by the harmonic theory of Allen and Feldman, in r²SCAN+rVV10 without spin, by our plane-wave PAW DFT code. That relaxed the cell's atoms again at its volume, to 0.003 eV/Å, and found its force constants by perturbation theory, at 300 eV and Γ. They were interpolated to 4×4×4 wavevectors. The long-ranged forces of the Born charges are left out in this cell, and the levels there are smeared by 0.05 eV. A mode's diffusivity sums its couplings to the others by the heat flux, and we gave that sum's delta function a Gaussian's standard deviation of 0.66 meV, which is four spacings of the lower half of the modes. The modes have Bose–Einstein statistics, and the structure is frozen at every temperature. Anharmonicity, the long free paths of sound waves, any electrons' heat and a film's interfaces are left out.", "known_error": "It usually reads low, and it failed its check on changes. For about 35 chalcogenide glasses and films at room temperature, it gave a median of about 0.75 of the measured value, and 0.6 to 1.15 for eight in ten. Most bulk selenides read about 0.7, as did Ge₂Sb₂Te₅, the best-measured film, while one laboratory's films and two Te-rich glasses mostly read high. It followed the changes among bulk Ge–Ga–Se glasses, but among like tellurides it did worse than assuming none. Other temperatures are unchecked, and many such glasses soften or crystallise below 600 K.", "at_300_k_w_per_m_k": 0.219, "along_x_y_and_z_at_300_k_w_per_m_k": [0.184, 0.258, 0.214], "by_temperature_w_per_m_k": {"100 K": 0.177, "150 K": 0.198, "200 K": 0.209, "250 K": 0.215, "300 K": 0.219, "400 K": 0.223, "500 K": 0.225, "600 K": 0.226}, "notes_on_the_results": {"cautions": ["Its response to a field was very uneven, or off by over 10% by the program's estimate, so it was run again without the field."]}}, "run_times": ["r²SCAN+rVV10 relaxation, perturbation theory with a field and Allen–Feldman sums in our DFT code (100 atoms): 530 s on 16 vCPUs (AMD EPYC).", "r²SCAN+rVV10 relaxation, perturbation theory and Allen–Feldman sums in our DFT code (100 atoms): 478 s on 16 vCPUs (AMD EPYC)."]}